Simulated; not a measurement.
{"formula": "HfCu2P2", "space_group": "P-3m1", "property": "optical response and colour of a metal", "method": {"name": "r²SCAN", "program": "dft", "known_error": "In our tests on 21 metals, its reflectance near 633 nm missed the measured one by 4 percentage points in the median, but by 19 to 28 in copper, TiN and AuAl₂, and in an earlier test by 38 in VN."}, "notes": ["The spectrum is that of independent particles, without local fields or spin–orbit coupling. The free electrons' damping isn't calculated, but taken as 0.1 eV. The transitions between bands are smeared by 0.1 eV, and their lifetimes, which would smooth peaks and dips, are left out.", "A reflectance is a flat surface's at normal incidence, and the colour is that of its mirror reflection in daylight. They and ε are means over polarisations. The film is free-standing and has that mean ε, and the sunlight is AM1.5G. The sphere is far smaller than the wavelength, and a value for a range is a mean over photon energy. The dip is the lowest clear local minimum from 390 to 750 nm, and its place is only rough.", "r²SCAN puts the filled d bands of Cu too high, so any transitions from them begin too low, in a true metal by some tenths of an eV.", "The lowest plasmon is taken as the first energy at which ε₁ rises through zero with an ε₂ under 2, or under 5 if that zero is sharp. The strongest peak of energy loss can lie far higher."], "values": {"unscreened_plasma_energy_of_free_electrons_eV": 2.59, "least_unscreened_plasma_energy_over_polarisations_eV": 2.43, "polarisation_of_plasmon_and_onset": "along c", "lowest_plasmon_eV": 7.97, "interband_onset_eV": null, "reflectance_percent": {"450 nm": 45, "550 nm": 43, "633 nm": 42, "650 nm": 42}, "permittivity_at_633_nm": {"ε1": 9.0, "ε2": 14}, "dip_in_reflectance": {"wavelength_nm": 620, "reflectance_percent": 42}, "interband_ε2": {"0.5 eV": 12, "0.75 eV": 19, "1 eV": 24, "1.25 eV": 22, "1.5 eV": 18, "2 eV": 14, "3 eV": 18, "5 eV": 9.6}, "colour_CIELAB": {"L*": 71, "a*": 0, "b*": -3, "C*": 3}, "sunlight_absorbed_by_an_opaque_piece_percent": 53, "daylight_through_a_10_nm_film_percent": 29, "width_of_hyperbolic_range_eV": 0.0, "absorption_of_a_small_sphere_in_water_um2_per_um3": {"400 to 700 nm": 10, "700 to 1350 nm": 5.1}, "mean_interband_ε2_from_800_to_2500_nm": 20}, "structure": {"cell": {"a": 3.782, "c": 6.135}, "sites": [["Hf", "1a", 0, 0, 0], ["Cu", "2d", "1/3", "2/3", 0.3646], ["P", "2d", "1/3", "2/3", 0.7527]], "relaxed_in": "r²SCAN", "starting_structure": "a calculated one from the Materials Project"}, "ground_state": {"method": "r²SCAN", "program": "dft", "energy_above_hull_meV_per_atom": 0, "magnetic_order": "none"}, "notes_on_the_results": {"notes": ["The free electrons' plasma energy is 2.59 eV (2.4 across c and 2.9 along c). The plasmon is given for light polarised along c, where the crystal conducts best. That polarisation's ε₁ first rises through zero at 0.44 eV, but with an ε₂ of 22 that is too damped to count as a plasmon. The lowest zero that is sharp, or has little loss, is the plasmon at 7.97 eV. By axis, the lowest plasmons are: none under 8 eV (a zero at 0.42 eV is too damped) across c and 7.97 eV (a zero at 0.44 eV is too damped) along c.", "Up to 8 eV, the mean ε₂ of the transitions between bands has local peaks of 24 at 1.0 eV, 19 at 3.1 eV and 8.4 at 7.2 eV. For light polarised along c, the ε₂ of the transitions between bands is already over 1 at 0.3 eV, the lowest energy that is looked at, so no onset is given. A clear window, in which it stays under 1 just above the plasmon, is looked for only where the plasmon lies under 5 eV.", "At 633 nm, depending on the polarisation, it reflects 44% across c and 37% along c, a contrast of 7 points.", "The absorption of a small sphere of it in water has no strong, clear peak between 0.5 and 5 eV, but rises to 48 μm² per μm³ by 5 eV. The sphere's plasmon needs ε₁ near −3.5 and a small ε₂.", "From 3.64 eV to 4.64 eV, ε₁ is negative for one polarisation and positive for another, and that is the widest of several such stretches. But to count as hyperbolic it has to be larger in size than ε₂ in both, and no such range is 0.05 eV wide. Within that stretch it comes nearest at 4.20 eV, where ε is −1.3 + 10i across c and 1.6 + 13i along c."]}, "run_times": {"this_property": ["r²SCAN single point with independent-particle optics (5 atoms, 972 k-points, 29 empty bands): 5.5 min on 4 vCPUs (AMD EPYC)."]}}